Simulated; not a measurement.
{"formula": "Sr6RhAu2N", "space_group": "P2_1/c", "property": "orbital make-up of the electronic states", "method": {"name": "r²SCAN, with Löwdin's projections of the states", "program": "our DFT code", "known_error": "In our tests on 61 crystals, our DFT code and VASP agreed within 0.05 eV on a centre and 1 point on a share nine times in ten, but another choice of orbitals often changes a share by 10 to 60% of itself, and typically moves a centre by 0.1 eV, or by 0.3 for an early metal's d and 0.7 for a metal's p."}, "notes": ["Our DFT code projects the states on free atoms' orbitals, made orthogonal by Löwdin's method, and our own script averages over energy, so counts and shares are approximate.", "A shell's centre is the mean energy of the middle 80% of its filled states, over all its element's atoms, and its marks are the means around their 10% and 90% points. Its count includes its share of the bonds, so a formally empty shell has one too.", "What a shell has below the lowest energy that is counted, as in the 2s bands of N, O and F, is left out, so its count can be short.", "Energies are from the Fermi level, and states are counted down to −12 eV. A shell may have gaps between its marks, so its centre is a mean and needn't be a level. Weight in a distant band can pull a mark far out, and the centre too.", "Densities of states are of both spins, and are converged to about 5%, except beside narrow peaks and in dips. Those at the Fermi level are averaged over about 0.1 eV, so beside a steep edge they take in its tail.", "The rest of the states lies in shells that aren't named, such as most elements' outer s, or in no orbital, as between the atoms. Most metals' empty p shells aren't projected on, so their neighbours' counts and shares take in part of that weight.", "The empty d shell of Sr is projected on for the shares, and not for the counts.", "The d shell of Sr is wide enough to take in part of the neighbours' states, so its weight at the Fermi level can be too high.", "These states are calculated without spin–orbit coupling, which would split Au 5d."], "structure": {"cell": {"a": 7.188, "b": 7.926, "c": 12.568, "beta": 123.03}, "sites": [["Sr", "4e", 0.1455, 0.1731, 0.4467], ["Sr", "4e", 0.2784, 0.7037, 0.4415], ["Sr", "4e", 0.3845, 0.0332, 0.2655], ["Rh", "2a", 0, 0, 0], ["Au", "4e", 0.2007, 0.0985, 0.7443], ["N", "2d", 0.5, 0, 0.5]], "relaxed_in": "r²SCAN", "starting_structure": "a calculated one from the Alexandria database"}, "values": {"filled_shells": {"Rh 4d": {"electrons_per_atom": 9.2, "centre_eV": -1.44, "lower_mark_eV": -1.8, "upper_mark_eV": -1.2}, "Au 5d": {"electrons_per_atom": 9.9, "centre_eV": -4.63, "lower_mark_eV": -4.7, "upper_mark_eV": -4.5}, "N 2p": {"electrons_per_atom": 4.8, "centre_eV": -1.82, "lower_mark_eV": -2.3, "upper_mark_eV": -0.8}}, "states_at_the_fermi_level_per_eV_per_atom": 0.48, "mean_states_per_eV_per_atom_in_ranges_from_the_fermi_level": {"−1.5 to 0 eV": 0.76, "−0.3 to 0 eV": 0.5, "0 to 0.3 eV": 0.61, "0 to 1.5 eV": 0.6}, "shares_at_the_fermi_level_percent": {"Sr 4d": 56, "N 2p": 6, "Rh 4d": 4, "Au 5d": 1, "the rest": 33}, "states_at_the_fermi_level_per_eV_per_atom_of_its_element": {"Sr 4d": 0.45, "Rh 4d": 0.17, "Au 5d": 0.027, "N 2p": 0.29}}, "ground_state": {"method": "r²SCAN", "program": "our DFT code", "energy_above_hull_meV_per_atom": 76, "magnetic_order": "none"}, "notes_on_the_results": {"notes": ["Within 1.5 eV of the Fermi level the density of states, per eV and atom and averaged over about 0.1 eV, is highest (2.13) at the lower end of that range. Within 1.5 eV of the Fermi level it is lowest (0.23) at −0.95 eV."]}, "run_times": {"this_property": ["Our DFT code, r²SCAN single point with density of states, 2 runs (20 atoms, 100 k-points, 567-point k-mesh for the density of states): 98 s to 3.0 min each on 16 vCPUs.", "Of these, the runs added for the analysis of the shells (methods run: r²SCAN) used 26 vCPU-minutes.", "Of these, the runs added for the analysis of the Fermi level (methods run: r²SCAN) used 49 vCPU-minutes.", "A calculation may also rest on runs that weren't added for it."]}}